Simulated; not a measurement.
{"formula": "Cm3Ta2N6", "space_group": "I4/mmm", "property": "band gap", "method": {"name": "HSE06, without phonons or spin–orbit coupling", "program": "dft", "known_error": "In our tests HSE06 left no gap in two magnets that are measured to have one of about 1 eV or more."}, "notes": ["The calculation keeps the crystal's symmetry, so it could miss a gap that needs orbitals or charges to order, or atoms to pair.", "The remaining notes are on the crystal's structure and ground state.", "Nearly all the compounds of Cm from which the hull is built are copies of like elements' compounds, so a missing competing phase is likelier than usual.", "r²SCAN can choose the wrong magnetic order in a metal."], "structure": {"cell": {"a": 4.021, "c": 19.441}, "sites": [["Cm", "2a", 0, 0, 0], ["Cm", "4e", 0, 0, 0.1799], ["Ta", "4e", 0, 0, 0.399], ["N", "4e", 0, 0, 0.2994], ["N", "8g", 0, 0.5, 0.0844]], "relaxed_in": "r²SCAN", "starting_structure": "a guess, made by putting other elements into another crystal's structure, with its cell estimated from like compounds, by learned potentials and a fit to DFT's volumes"}, "values": {"band_gap_eV": 0.0}, "ground_state": {"method": "r²SCAN", "program": "dft", "energy_above_hull_meV_per_atom": 11, "band_gap_eV": 0.0, "band_gap_with_spin_orbit_eV": 0.0, "magnetic_order": "antiferromagnetic"}, "run_times": {"this_property": ["HSE06 single point with band energies (22 atoms, 75 k-points, bands at 4 k-points, spin-polarised): 15 min on 16 vCPUs (Intel Xeon).", "HSE06 single point with band energies (22 atoms, 75 k-points, bands at 4 k-points, spin-polarised): 7.1 min on 32 vCPUs (Intel Xeon).", "PBEsol+U single point, 3 runs (22 atoms, 15 k-points, spin-polarised): 21 to 22 s each on 4 vCPUs (Intel Xeon), summing to 64 s.", "PBEsol+U search for the lowest filling of the orbitals (22 atoms, 15 k-points, spin-polarised, light settings): 9 s on 4 vCPUs (Intel Xeon).", "Together these used 7.8 vCPU-hours."]}}